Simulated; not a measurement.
{"formula": "RbC8", "space_group": "Fddd", "property": "sound speeds, the Debye temperature, and rough estimates of the thermal conductivity", "method": {"name": "Christoffel's equation for sound, starting from the crystal as relaxed in rVV10", "program": "VASP 6.6.1", "run_in": "rVV10", "by_quantity": ["Debye temperature, longitudinal speed of sound, transverse speed of sound: rVV10, from the elastic constants"], "in_general": "The elastic constants, from strained cells in the ground state's own method, give the speeds and the Debye temperature. Cahill's model gives the conductivity of a glass, and Slack's formula a rough one for the crystal, with no scattering calculated and the anharmonicity guessed from Poisson's ratio. In our test on 51 measured crystals, with r²SCAN's elastic constants, Slack's was typically off by a factor of 2.6, either way. The ground state's own program gives the stresses. Our own scripts fit the elastic constants to them, and apply the published formulas."}, "values": {"longitudinal_sound_speed_of_a_polycrystal_in_km/s": 8.76, "shear_sound_speed_of_a_polycrystal_in_km/s": 5.28, "Debye_mean_of_the_sound_speeds_in_km/s": 2.67, "highest_sound_speed_in_any_direction_in_km/s": 15.54, "lowest_sound_speed_in_any_direction_in_km/s": 1.26, "acoustic_impedance_of_a_polycrystal_in_MRayl": 21.6, "Debye_temperature_from_the_elastic_constants_in_K": 333, "least_lattice_thermal_conductivity_at_300_K_by_Cahill's_model_in_W/(m_K)": 1.39, "lattice_thermal_conductivity_at_300_K_by_Slack's_formula_in_W/(m_K)": null}, "structure": {"origin_choice": 2, "cell": {"a": 4.97, "b": 8.607, "c": 22.855}, "sites": [["Rb", "8a", 0.125, 0.125, 0.125], ["C", "32h", 0.1251, 0.2917, 0], ["C", "32h", 0.125, 0.2917, 0.5012]], "relaxed_in": "rVV10", "starting_structure": "a calculated one from the Alexandria database"}, "notes_on_the_results": {"notes": ["Sound, from the elastic constants by VASP's rVV10: in a polycrystal 8.76 km/s lengthwise and 5.28 in shear, from a bulk modulus of 97.4 GPa, a shear modulus of 68.9 GPa and a density of 2.47 g/cm³. Its acoustic impedance is 21.6 MRayl.", "The three waves' speeds in km/s are 15.54, 10.17 and 1.26 along a; 15.53, 10.17 and 1.37 along b; 3.95, 1.37 and 1.26 along c. Over all directions they range from 1.26 to 15.54.", "Debye temperature: 333 K, from a mean speed of 2.67 km/s, which is over the single crystal's directions and weights the slowest waves most.", "Cahill's model gives 1.39 W/(m K) at 300 K for the conductivity that its lattice would have as a glass, which is roughly the least that it could have.", "In rVV10 it is a metal, whose electrons carry and scatter heat, so Slack's estimate is left out."]}, "run_times": {"this_calculation": ["The learned potential PET-OMat, finite-difference Hessian to precondition DFT's relaxation, 6 runs (18 atoms): 9 to 12 s each on 4 vCPUs (AMD EPYC), summing to 64 s.", "VASP, rVV10 relaxation in a fixed cell for the elastic constants, 6 runs (18 atoms, 12×12×12 k-mesh): from 28 min (3 steps) to 69 min (4 steps) on 32 vCPUs, summing to 4.9 h.", "Together these used 158 vCPU-hours."]}}